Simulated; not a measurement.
{"formula": "CsGd2CuSeS3", "space_group": "Cmcm", "property": "orbital make-up of the electronic states", "method": {"name": "r²SCAN+rVV10, with Löwdin's projections of the states", "program": "our DFT code", "known_error": "In our tests on 61 crystals, our DFT code and VASP agreed within 0.05 eV on a centre and 1 point on a share nine times in ten, but another choice of orbitals often changes a share by 10 to 60% of itself, and typically moves a centre by 0.1 eV, or by 0.3 for an early metal's d and 0.7 for a metal's p."}, "notes": ["Our DFT code projects the states on free atoms' orbitals, made orthogonal by Löwdin's method, and our own script averages over energy, so counts and shares are approximate.", "A shell's centre is the mean energy of the middle 80% of its filled states, over all its element's atoms, and its marks are the means around their 10% and 90% points. Its count includes its share of the bonds, so a formally empty shell has one too.", "r²SCAN puts Gd's filled 4f states about 3 eV too high, and its empty ones too low.", "Energies are from the valence-band top, and states are counted down to −12 eV, or −17 for Cs 5p, Gd 5d, Se 4p and S 3p. A shell may have gaps between its marks, so its centre is a mean and needn't be a level. Weight in a distant band can pull a mark far out, and the centre too.", "The shares of the highest filled and the lowest empty state are means over any states that are degenerate with them. Those within 0.3 eV can differ, since a flatter band nearby can outweigh that state.", "The rest of the states lies in shells that aren't named, such as most elements' outer s, or in no orbital, as between the atoms. Most metals' empty p shells aren't projected on, so their neighbours' counts and shares take in part of that weight.", "The empty d shell of Cs isn't projected on, so the other atoms' shares take in part of that weight.", "The d shell of Gd is wide enough to take in part of the neighbours' states, so its weight in the filled states can be too high.", "These states are calculated without spin–orbit coupling, which would split Cs 5p, Gd 4f and Se 4p.", "The remaining notes are on the crystal's structure and ground state.", "The gap in r²SCAN+rVV10 is typically 20 to 30% too narrow, by our tests.", "r²SCAN+rVV10 can choose the wrong magnetic order, or give one to a crystal that really has none."], "structure": {"cell": {"a": 4.064, "b": 14.26, "c": 13.893}, "sites": [["Cs", "4c", 0, 0.1014, 0.25], ["Gd", "8f", 0, 0.3608, 0.0624], ["Cu", "4c", 0, 0.829, 0.25], ["Se", "4a", 0, 0, 0], ["S", "4c", 0, 0.4129, 0.25], ["S", "8f", 0, 0.2588, 0.6084]], "relaxed_in": "r²SCAN+rVV10", "starting_structure": "a calculated one from the Open Quantum Materials Database"}, "values": {"filled_shells": {"Cs 5p": {"electrons_per_atom": 6.0, "centre_eV": -8.04, "lower_mark_eV": -8.4, "upper_mark_eV": -7.1}, "Gd 5d": {"electrons_per_atom": 1.9, "centre_eV": null, "lower_mark_eV": null, "upper_mark_eV": -1.4}, "Gd 4f": {"electrons_per_atom": 7.1, "centre_eV": -4.9, "lower_mark_eV": -5.0, "upper_mark_eV": -4.8}, "Cu 3d": {"electrons_per_atom": 9.7, "centre_eV": -1.73, "lower_mark_eV": -3.4, "upper_mark_eV": -0.5}, "Se 4p": {"electrons_per_atom": 4.8, "centre_eV": -2.31, "lower_mark_eV": -3.6, "upper_mark_eV": -1.4}, "S 3p": {"electrons_per_atom": 4.8, "centre_eV": -2.89, "lower_mark_eV": -4.5, "upper_mark_eV": -0.8}}, "shares_within_0.3_eV_of_the_valence_band_top_percent": {"S 3p": 45, "Cu 3d": 45, "Gd 5d": 3, "Gd 4f": 2, "Se 4p": 1, "the rest": 4}, "shares_within_0.3_eV_of_the_conduction_band_bottom_percent": {"Gd 5d": 67, "Gd 4f": 12, "S 3p": 8, "Cu 3d": 1, "Se 4p": 1, "the rest": 10}, "shares_of_the_highest_filled_state_percent": {"S 3p": 48, "Cu 3d": 41, "Gd 4f": 2, "Se 4p": 2, "Gd 5d": 2, "the rest": 5}, "shares_of_the_lowest_empty_state_percent": {"Gd 5d": 71, "S 3p": 9, "Gd 4f": 4, "Cu 3d": 2, "the rest": 13}}, "ground_state": {"method": "r²SCAN+rVV10", "program": "our DFT code", "energy_above_hull_meV_per_atom": 0, "magnetic_order": "antiferromagnetic"}, "notes_on_the_results": {"notes": ["Part of Gd 5d lies far down, among the s bands, which pull its lower mark down to −12.3 eV, and can pull its centre too, which comes out at −3.91 eV, so neither is given as a value.", "The highest energy at which Cs 5p holds most of the states is −7.61 eV, and the next band begins 2.40 eV above that."]}, "run_times": {"this_property": ["Our DFT code, r²SCAN+rVV10 single point with density of states (16 atoms, 147 k-points, 784-point k-mesh for the density of states, spin-polarised): 8.4 min on 16 vCPUs (Intel Xeon)."]}}